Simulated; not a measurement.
{"formula": "Er3CrS6", "space_group": "Pnnm", "property": "relaxed structure and formation energy", "method": {"name": "r²SCAN", "program": "our DFT code", "known_error": "On compounds of trivalent lanthanides with 4f in the core in our tests, it missed measured volumes by 1.5% and five formation enthalpies by 0.1 eV per atom on average. Its competing phases and elements may have used any of our builds. Put on one zero, their energies agreed within 0.13 meV per atom in nine of ten, but about one magnetic run in fifty ended in another state."}, "notes": ["A learned potential took the relaxation's first steps, and DFT finished it. No distortion of lower symmetry was looked for, except any that an order of spins or orbitals brings, so the crystal may be unstable against one.", "The hull is built from a list of measured and predicted phases of these elements, in the same method. Most of those were relaxed by a learned potential and then loosely by DFT, which in a few left the potential's cell as it was.", "A label such as Er1 counts that element's sites, in the structure's order.", "Our list of phases has no other structure of this formula, so none was compared.", "Er is calculated as trivalent, with its 4f electrons held in the core, so their moment and levels are left out. Its PAW file is pslibrary's, regenerated with an added f projector that was set by agreement with VASP.", "Holding 4f in the core leaves false steps in formation energy from one lanthanide to the next. The energy above the hull mostly cancels these steps. A frozen 4f shell overstates the lanthanides' contraction. In our r²SCAN tests against measured cells, insulators' volumes were typically 2% too large with Pr or Nd and 1 to 2% too small with Dy to Tm, against 0.5% too large with Y, La or Lu.", "r²SCAN can choose the wrong magnetic order, or give one to a crystal that really has none."], "caution": "Some of these results are doubtful; see the notes after them.", "values": {"formation_energy_eV_per_atom": -2.059, "energy_above_hull_meV_per_atom": 8, "band_gap_eV": 0.77, "gap_is_direct": false, "least_direct_gap_eV": 0.79, "density_g_per_cm3": 6.36, "volume_Å3_per_atom": 19.5, "magnetic_order_without_4f_moments": "ferromagnetic", "kind_of_order_is_decided_in_this_method": false, "net_moment_without_4f_moments_μB_per_formula_unit": 3.0, "dimensions_of_bonding": 3, "is_polar": false, "nearest_neighbours_Å": {"Cr–S": 2.34, "Er–S": 2.68}, "neighbours": {"Er1": "8 S at 2.72 to 3.10 Å [1 more S at 3.70 Å]", "Er2": "7 S at 2.68 to 2.83 Å", "Er3": "8 S at 2.74 to 2.89 Å", "Cr1 and Cr2": "6 S at 2.34 to 2.48 Å [CrS₆ octahedron, angles 81 to 99°]", "S1 and S4": "5 Er at 2.70 to 2.98 Å", "S2": "1 Cr at 2.34 Å and 3 Er (1 at 2.68 and 2 at 2.74 Å)", "S3": "1 Cr at 2.41 Å and 4 Er (2 at 2.75 and 2 at 2.83 Å)", "S5 and S6": "2 Cr at 2.45 to 2.48 Å (97 to 99° apart) and 3 Er at 2.79 to 3.10 Å"}, "shortest_distances_of_other_pairs_Å": {"Er–Cr": 3.58, "Er–Er": 3.69, "Cr–Cr": 3.73}, "lowest_mixture_of_other_formulas": [{"formula": "Er2S3", "space_group": "Ia-3", "share_of_atoms": 0.75, "formation_energy_eV_per_atom": -2.407, "structure_is_by_analogy": true}, {"formula": "Cr2S3", "space_group": "R-3", "share_of_atoms": 0.25, "formation_energy_eV_per_atom": -1.044, "structure_is_from": "the Materials Project"}], "energy_above_that_mixture_meV_per_atom": 8}, "measured": ["Measured at 293 K: a = 13.192 Å, b = 15.819 Å and c = 3.733 Å (Vaqueiro et al., Inorganic Chemistry, 2008; COD 4301420). The relaxed volume is 0.1% larger. In the measured cell, the relaxed fractional coordinates put every atom within 0.03 Å of its measured place.", "Measured: volume 19.48 Å³/atom (293 K, diffraction)."], "structure": {"cell": {"a": 13.188, "b": 15.859, "c": 3.729}, "sites": [["Er", "4g", 0.2441, 0.0993, 0], ["Er", "4g", 0.3175, 0.8526, 0], ["Er", "4g", 0.4518, 0.2785, 0], ["Cr", "2a", 0, 0, 0], ["Cr", "2c", 0, 0.5, 0], ["S", "4g", 0.1049, 0.2474, 0], ["S", "4g", 0.119, 0.8902, 0], ["S", "4g", 0.1815, 0.4799, 0], ["S", "4g", 0.1879, 0.7103, 0], ["S", "4g", 0.4162, 0.576, 0], ["S", "4g", 0.4792, 0.0984, 0]], "relaxed_in": "r²SCAN", "before_relaxation": {"source": "a measured one from the Crystallography Open Database", "space_group": "Pnnm", "cell": {"a": 13.192, "b": 15.819, "c": 3.733}, "sites": [["Er", "4g", 0.2436, 0.0987, 0], ["Er", "4g", 0.3186, 0.8523, 0], ["Er", "4g", 0.4508, 0.2791, 0], ["Cr", "2a", 0, 0, 0], ["Cr", "2c", 0, 0.5, 0], ["S", "4g", 0.1043, 0.2463, 0], ["S", "4g", 0.1205, 0.8913, 0], ["S", "4g", 0.1815, 0.4797, 0], ["S", "4g", 0.188, 0.7104, 0], ["S", "4g", 0.4166, 0.5761, 0], ["S", "4g", 0.478, 0.0986, 0]]}}, "notes_on_the_results": {"notes": ["Through its 8 S, Er1 shares faces with 3 Er, edges with 5 Er and 3 Cr, and corners with 5 Er and 2 Cr. Through its 7 S, Er2 shares a face with 1 Er, edges with 7 Er and 2 Cr, and corners with 5 Er and 1 Cr. Through its 8 S, Er3 shares faces with 4 Er, edges with 4 Er and 2 Cr, and corners with 4 Er and 2 Cr. Through its 6 S, Cr1 shares edges with 6 Er and 2 Cr, and corners with 6 Er. Through its 6 S, Cr2 shares edges with 8 Er and 2 Cr, and corners with 4 Er.", "The formation energy is relative to hcp Er (taken without spin, though weak 5d moments would lower that metal by about 20 meV per atom in r²SCAN with 4f frozen), antiferromagnetic bcc Cr and orthorhombic S₈.", "The Er₂S₃ in the mixture lies 11 meV per atom below a measured form, which is in space group P2_1/m (COD 1526828).", "The relaxed crystal is itself among the listed phases, one from the Materials Project, and the Materials Project or the COD lists a sample in its space group.", "The magnetic order is undecided, since the lowest states are too close to rank with confidence.", "The gap depends on the order: in r²SCAN and on the same k-points, another state, with opposed spins and no net moment, has a gap that is 0.09 eV wider.", "The band gap runs from the top of the valence bands at Γ in the majority spin to the bottom of the conduction bands at Γ in the other. The least direct gap within one spin lies at Γ.", "Without a U, the gap in r²SCAN of a compound with moments on an open d shell can be several times too narrow."]}, "run_times": {"relaxation_and_ground_state": ["The learned potential PET-OMat, first guess at the structure, which DFT may not use (40 atoms): 9 s on 4 vCPUs (Intel Xeon).", "Our DFT code, r²SCAN single point, 22 runs: from 16 s (40 atoms, 28 k-points, light settings) to 2.5 min (160 atoms, 12 k-points, spin-polarised, light settings) on 16 vCPUs (AMD EPYC), summing to 16 min.", "Our DFT code, r²SCAN relaxation (40 atoms, 28 k-points, spin-polarised, 6 steps): 46 s on 16 vCPUs (AMD EPYC).", "Our DFT code, r²SCAN single point with band energies, 2 runs (40 atoms, 60 k-points, spin-polarised): 31 s (bands at 4 k-points) and 84 s (bands at 64 k-points) on 16 vCPUs (AMD EPYC).", "Together these used 5.1 vCPU-hours."]}}